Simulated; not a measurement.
{"formula": "Tl2WCl2F4", "space_group": "C2/m", "property": "magnetic ground state among collinear orders", "method": {"name": "r²SCAN+U (U = 3 eV on W)", "program": "dft", "known_error": "On oxides and halides with a U in our tests, it told rightly whether a magnet has a net moment or is an antiferromagnet in 158 of 184, missed measured ordered moments by 0.3 μB on average, and gave an order to 10 of 11 that really have none. Its competing phases and elements may have used any of our builds. Put on one zero, their energies agreed within 0.13 meV per atom in nine of ten, but about one magnetic run in fifty ended in another state."}, "notes": ["The moments are spins alone, and a site's is that within a sphere whose radius is about 0.4 of its atom's shortest bond. That holds only a third to three quarters of a 4d or 5d ion's spin.", "The values with spin–orbit coupling rest on a further run, with no atom moved and the spins started along c. All the others leave it out.", "The gap in r²SCAN+U may be too narrow, but a U on Mo or W can also open a gap in a crystal that is really a metal.", "The magnetic orders were compared without spin–orbit coupling, which is strong on W, and can change which is lowest."], "caution": "Some of these results are doubtful; see the notes after them.", "values": {"magnetic_order": "antiferromagnetic", "kind_of_order_is_decided_in_this_method": false, "net_moment_μB_per_formula_unit": 0.0, "site_moments_μB": {"W": [0.89, -0.89], "F": [0.03, -0.03]}, "with_spin_orbit": {"sizes_of_spin_moments_μB": {"W": 0.87}}, "without_it_on_the_same_k_points": {"sizes_of_spin_moments_μB": {"W": 0.89}}, "list_of_orders": [{"order": "the ground state's order (spins opposed in none of the W–W pairs at 5.24 Å, none at 6.21 Å and all at 6.64 Å)", "energy_meV_per_magnetic_atom": -0.4}, {"order": "spins opposed in all of the W–W pairs at 5.24 Å, none at 6.21 Å and all at 6.64 Å", "energy_meV_per_magnetic_atom": -0.3}, {"order": "spins opposed in none of the W–W pairs at 5.24 Å, all at 6.21 Å and half at 6.64 Å", "energy_meV_per_magnetic_atom": -0.1}, {"order": "spins opposed in all of the W–W pairs at 5.24 Å, all at 6.21 Å and half at 6.64 Å", "energy_meV_per_magnetic_atom": -0.1}, {"order": "parallel spins", "energy_meV_per_magnetic_atom": 0}]}, "structure": {"cell": {"a": 11.736, "b": 6.206, "c": 5.237, "beta": 94.13}, "sites": [["Tl", "4i", 0.3548, 0, 0.3389], ["W", "2a", 0, 0, 0], ["Cl", "4i", 0.1866, 0, 0.8192], ["F", "8j", 0.0534, 0.2263, 0.238]], "relaxed_in": "r²SCAN+U (U = 3 eV on W)", "starting_structure": "a calculated one from the Alexandria database"}, "ground_state": {"method": "r²SCAN+U", "program": "dft", "energy_above_hull_meV_per_atom": 0}, "notes_on_the_results": {"notes": ["By their coarse meshes of k-points, the list's energies can be several meV off.", "The lowest orders that were compared lie within 1 meV per magnetic atom of each other, so in this method the crystal would order only below about 10 K, if at all, unless other pairs of spins couple more strongly.", "The lowest calculated mixture of competing phases rests on the fitted energy of W, with which that metal's compounds are usually off by 0.1 eV for each of its atoms, and seldom by over 0.3. Alloys and other metal-rich compounds of W are left out in r²SCAN+U, and one of them might lower the mixture.", "The magnetic order is undecided, since the lowest states are too close to rank with confidence. One of them has a net moment of 2.0 μB per formula unit, and the values are for another. Spins are parallel out to 6.21 Å, and opposed in all of the W–W pairs at 6.64 Å and in none at 8.12 Å. The spins form alternating (100) layers, 5.9 Å apart.", "This is the lowest state found from seven collinear starts. The list's distances and energies, per W, are from rougher runs with fewer k-points, on the structure relaxed from parallel spins. With the full k-points, and relaxed only where that promised a gain, this state lies 0.3 meV per W below parallel spins. Relaxing this order promised next to no gain, so its structure is the one to which the parallel start relaxed. The gap depends on the order: in r²SCAN+U and on the same k-points, another state, with a net moment of 2.0 μB per formula unit, has a gap that is 0.10 eV narrower. In the rougher runs, an opposed order at −0.1 meV per W has a gap in r²SCAN+U that is 0.19 eV wider than parallel spins'. The list leaves out further states, from +0.1 up.", "The electrons with a U may settle in several states, and this is the lowest that a search found in this cell."]}}